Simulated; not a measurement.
{"formula": "Y6Rh5Cu", "space_group": "Cmmm", "property": "relaxed structure and formation energy", "method": {"name": "r²SCAN", "program": "dft", "known_error": "On alloys and other crystals with few anions or none in our tests, it missed measured formation enthalpies by 0.05 eV per atom and volumes by 1.5% on average. Its competing phases and elements may have used any of our builds. Put on one zero, their energies agreed within 0.13 meV per atom in nine of ten, but about one magnetic run in fifty ended in another state."}, "notes": ["A learned potential took the relaxation's first steps, and DFT finished it. No distortion of lower symmetry was looked for, except any that an order of spins or orbitals brings, so the crystal may be unstable against one.", "The hull is built from a list of measured and predicted phases of these elements, in the same method. Most of those were relaxed by a learned potential and then loosely by DFT, which in a few left the potential's cell as it was.", "In our tests the cohesive energies of 22 transition metals missed by 0.4 eV per atom on average, and a compound carries its elements' errors in proportion.", "The states at the Fermi level are averaged over about 0.1 eV.", "A label such as Y1 counts that element's sites, in the structure's order.", "The formation energy is relative to hcp Y (ferromagnetic in r²SCAN, unlike the real metal; the moments lower that metal by about 40 meV per Y atom), fcc Rh and fcc Cu.", "Our list of phases has no other structure of this formula, so none was compared."], "structure": {"cell": {"a": 4.843, "b": 14.552, "c": 6.835}, "sites": [["Y", "4k", 0, 0, 0.2474], ["Y", "8n", 0, 0.3324, 0.2493], ["Rh", "2b", 0.5, 0, 0], ["Rh", "4i", 0, 0.1675, 0], ["Rh", "4j", 0, 0.1658, 0.5], ["Cu", "2c", 0.5, 0, 0.5]], "relaxed_in": "r²SCAN", "before_relaxation": {"source": "a calculated one from the Alexandria database", "space_group": "Cmmm", "cell": {"a": 4.857, "b": 14.591, "c": 6.949}, "sites": [["Y", "4k", 0, 0, 0.2473], ["Y", "8n", 0, 0.332, 0.2498], ["Rh", "2b", 0.5, 0, 0], ["Rh", "4i", 0, 0.1675, 0], ["Rh", "4j", 0, 0.1652, 0.5], ["Cu", "2c", 0.5, 0, 0.5]]}}, "values": {"formation_energy_eV_per_atom": -0.765, "energy_above_hull_meV_per_atom": 12, "cohesive_energy_eV_per_atom": 5.42, "band_gap_eV": 0.0, "states_at_fermi_level_per_eV_per_atom": 0.52, "unenhanced_sommerfeld_coefficient_mJ_per_K2_per_mol_of_atoms": 1.24, "density_g_per_cm3": 7.66, "volume_Å3_per_atom": 20.07, "magnetic_order": "none", "dimensions_of_bonding": 3, "is_polar": false, "nearest_neighbours_Å": {"Y–Rh": 2.94, "Y–Cu": 2.97}, "neighbours": {"Y1": "6 Rh (2 at 2.95 and 4 at 2.97 Å), 2 Cu at 2.97 Å and 6 Y (1 at 3.38, 4 at 3.44 and 1 at 3.45 Å)", "Y2": "7 Rh at 2.94 to 2.98 Å, 1 Cu at 2.98 Å and 6 Y (3 at 3.41, 1 at 3.43 and 2 at 3.44 Å)", "Rh1": "8 Y (4 at 2.95 and 4 at 2.98 Å), 2 Cu at 3.42 Å and 4 Rh at 3.44 Å", "Rh2": "8 Y (2 at 2.94, 4 at 2.96 and 2 at 2.97 Å) and 6 Rh (2 at 3.41, 2 at 3.42 and 2 at 3.44 Å)", "Rh3": "8 Y at 2.97 Å, 4 Rh (2 at 3.42 and 2 at 3.44 Å) and 2 Cu at 3.42 Å", "Cu": "8 Y (4 at 2.97 and 4 at 2.98 Å) and 6 Rh at 3.42 Å"}, "lowest_mixture_of_other_formulas": [{"formula": "YRh", "space_group": "Pm-3m", "share_of_atoms": 0.667, "formation_energy_eV_per_atom": -0.874, "structure_is_from": "the Materials Project"}, {"formula": "Y2RhCu", "space_group": "P2_1/m", "share_of_atoms": 0.333, "formation_energy_eV_per_atom": -0.583, "structure_is_from": "OQMD"}], "energy_above_that_mixture_meV_per_atom": 12}, "notes_on_the_results": {"notes": ["The relaxed crystal is itself among the listed phases, one from Alexandria.", "No lower state came from starting with parallel or opposed spins."]}, "run_times": {"relaxation_and_ground_state": ["The learned potential PET-MAD, first guess at the structure, which DFT may not use (12 atoms): 12 s on 4 vCPUs (AMD EPYC).", "r²SCAN single point, 8 runs (12 atoms): from 14 s (160 k-points, light settings) to 65 s (144 k-points, spin-polarised, light settings) on 4 vCPUs (AMD EPYC), summing to 5.7 min.", "r²SCAN single point, 4 runs: from 10 s (12 atoms, 420 k-points) to 24 s (24 atoms, 80 k-points, spin-polarised, light settings) on 16 vCPUs (AMD EPYC), summing to 77 s.", "r²SCAN relaxation, 2 runs (12 atoms): 14 s (160 k-points, 5 steps) and 22 s (420 k-points, 4 steps) on 16 vCPUs (AMD EPYC).", "r²SCAN single point with band energies (12 atoms, 192 k-points, bands at 190 k-points): 14 s on 16 vCPUs (AMD EPYC).", "Together these used 57 vCPU-minutes."]}}